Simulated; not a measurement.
{"formula": "C15H19N", "space_group": "P-1", "property": "band gap", "method": {"name": "HSE06, without phonons or spin–orbit coupling, but for the values that name the coupling", "program": "dft", "known_error": "In our tests on crystals of molecules or rare-gas atoms, HSE06's gap was 2 to 4.6 eV narrower than our G₀W₀'s and 3.8 narrower than one measured band gap, though 0.3 above one edge of absorption."}, "notes": ["Coordinates of k are in the reciprocal axes of the conventional cell."], "structure": {"cell": {"a": 5.693, "b": 10.206, "c": 10.755, "alpha": 68.99, "beta": 87.6, "gamma": 79.82}, "sites": [["C", "2i", 0.0226, 0.1416, 0.3414], ["C", "2i", 0.0271, 0.8124, 0.9298], ["C", "2i", 0.0582, 0.7873, 0.0753], ["C", "2i", 0.1638, 0.2273, 0.1167], ["C", "2i", 0.1675, 0.8995, 0.7042], ["C", "2i", 0.1883, 0.2044, 0.2516], ["C", "2i", 0.1924, 0.8763, 0.8387], ["C", "2i", 0.2726, 0.4231, 0.6125], ["C", "2i", 0.2923, 0.3179, 0.543], ["C", "2i", 0.3382, 0.5641, 0.1287], ["C", "2i", 0.3429, 0.6961, 0.263], ["C", "2i", 0.3817, 0.8292, 0.2853], ["C", "2i", 0.4303, 0.5036, 0.7882], ["C", "2i", 0.4369, 0.4171, 0.6997], ["C", "2i", 0.4686, 0.7844, 0.4296], ["H", "2i", 0.0405, 0.1248, 0.4462], ["H", "2i", 0.0341, 0.8898, 0.0897], ["H", "2i", 0.0811, 0.2703, 0.8671], ["H", "2i", 0.1117, 0.5034, 0.5937], ["H", "2i", 0.1448, 0.2573, 0.5752], ["H", "2i", 0.1901, 0.5091, 0.1785], ["H", "2i", 0.1934, 0.6544, 0.326], ["H", "2i", 0.2184, 0.9086, 0.2662], ["H", "2i", 0.2635, 0.3742, 0.4353], ["H", "2i", 0.295, 0.2753, 0.0468], ["H", "2i", 0.2976, 0.9492, 0.6349], ["H", "2i", 0.2733, 0.4923, 0.8512], ["H", "2i", 0.3376, 0.2359, 0.2863], ["H", "2i", 0.3422, 0.9062, 0.8749], ["H", "2i", 0.3476, 0.562, 0.0279], ["H", "2i", 0.3346, 0.7316, 0.4955], ["H", "2i", 0.4196, 0.6176, 0.733], ["H", "2i", 0.4826, 0.8781, 0.4539], ["H", "2i", 0.4834, 0.1235, 0.7839], ["N", "2i", 0.2963, 0.7111, 0.1252]], "relaxed_in": "r²SCAN+rVV10", "starting_structure": "a measured one from the Crystallography Open Database"}, "values": {"band_gap_eV": 4.71, "gap_type": "indirect, but nearly direct", "valence_top_at": "zone-boundary point k = (0.5, 0.5, 0)", "conduction_bottom_at": "zone-boundary point k = (0, 0.5, 0)", "least_direct_gap_eV": 4.74, "least_direct_gap_at": "zone-boundary point k = (0.5, 0.5, 0)", "band_gap_with_spin_orbit_eV": 4.71}, "ground_state": {"method": "r²SCAN+rVV10", "program": "dft", "energy_above_hull_meV_per_atom": 134, "band_gap_eV": 3.71, "magnetic_order": "none"}, "notes_on_the_results": {"notes": ["Spin–orbit coupling doesn't change the gap in r²SCAN on this structure, and so is taken not to change HSE06's."]}, "run_times": {"this_property": ["HSE06 single point with band energies (70 atoms, 12 k-points, bands at 5 k-points): 32 s on 32 vCPUs (AMD EPYC).", "r²SCAN single point, 2 runs (70 atoms): 10 s (24 k-points) and 13 s (72 k-points) on 16 vCPUs.", "r²SCAN single point with band energies, 3 runs (70 atoms, 24 k-points): from 17 s (bands at 61 k-points) to 50 s (bands at 81 k-points) on 16 vCPUs (Intel Xeon), summing to 85 s.", "r²SCAN+SOC single point with band energies (70 atoms, 24 k-points, with a search for the band edges over many further k-points): 56 s on 16 vCPUs (Intel Xeon).", "Together these used 61 vCPU-minutes.", "Of these, the runs added for a study of the band edges with spin–orbit coupling (methods run: r²SCAN, r²SCAN+SOC) used 44 vCPU-minutes.", "A calculation may also rest on runs that weren't added for it."]}}